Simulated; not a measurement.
{"formula": "TiPd2", "space_group": "I4/mmm", "property": "orbital make-up of the electronic states", "method": {"name": "r²SCAN, with Löwdin's projections of the states", "program": "our DFT code", "known_error": "In our tests on 61 crystals, our DFT code and VASP agreed within 0.05 eV on a centre and 1 point on a share nine times in ten, but another choice of orbitals often changes a share by 10 to 60% of itself, and typically moves a centre by 0.1 eV, or by 0.3 for an early metal's d and 0.7 for a metal's p."}, "notes": ["Our DFT code projects the states on free atoms' orbitals, made orthogonal by Löwdin's method, and our own script averages over energy, so counts and shares are approximate.", "A shell's centre is the mean energy of the middle 80% of its filled states, over all its element's atoms, and its marks are the means around their 10% and 90% points. Its count includes its share of the bonds, so a formally empty shell has one too.", "Energies are from the Fermi level, and states are counted down to −12 eV, or −17 for Ti 3d. A shell may have gaps between its marks, so its centre is a mean and needn't be a level. Weight in a distant band can pull a mark far out, and the centre too.", "Densities of states are of both spins, and are converged to about 5%, except beside narrow peaks and in dips. Those at the Fermi level are averaged over about 0.1 eV, so beside a steep edge they take in its tail.", "The rest of the states lies in shells that aren't named, such as most elements' outer s, or in no orbital, as between the atoms. Most metals' empty p shells aren't projected on, so their neighbours' counts and shares take in part of that weight."], "values": {"filled_shells": {"Ti 3d": {"electrons_per_atom": 2.7, "centre_eV": -2.19, "lower_mark_eV": -4.7, "upper_mark_eV": -0.2}, "Pd 4d": {"electrons_per_atom": 9.3, "centre_eV": -3.25, "lower_mark_eV": -4.8, "upper_mark_eV": -1.4}}, "states_at_the_fermi_level_per_eV_per_atom": 0.65, "mean_states_per_eV_per_atom_in_ranges_from_the_fermi_level": {"−1.5 to 0 eV": 0.85, "−0.3 to 0 eV": 0.71, "0 to 0.3 eV": 0.49, "0 to 1.5 eV": 0.72}, "shares_at_the_fermi_level_percent": {"Ti 3d": 49, "Pd 4d": 19, "the rest": 31}, "states_at_the_fermi_level_per_eV_per_atom_of_its_element": {"Ti 3d": 0.97, "Pd 4d": 0.19}}, "structure": {"cell": {"a": 3.244, "c": 8.681}, "sites": [["Ti", "2a", 0, 0, 0], ["Pd", "4e", 0, 0, 0.3429]], "relaxed_in": "r²SCAN", "starting_structure": "a calculated one from the Materials Project"}, "ground_state": {"method": "r²SCAN", "program": "our DFT code", "energy_above_hull_meV_per_atom": 0, "magnetic_order": "none"}, "notes_on_the_results": {"notes": ["Within 1.5 eV of the Fermi level the density of states, per eV and atom and averaged over about 0.1 eV, is highest (1.62) at the lower end of that range. Within 1.5 eV of the Fermi level it is lowest (0.35) at +0.30 eV."]}, "run_times": {"this_property": ["Our DFT code, r²SCAN single point with density of states (3 atoms, 12×12×12 k-mesh, 22×22×22 k-mesh for the density of states): 14 s on 4 vCPUs (AMD EPYC)."]}}